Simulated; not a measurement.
{"formula": "Ca3Cu4Zn4", "space_group": "I-43m", "property": "plasma frequency and Fermi velocity", "method": {"name": "r²SCAN", "program": "The DFT code and BoltzTraP2 26.3.1", "known_error": "In our tests on 28 metals, its plasma frequencies missed the measured ones by 13% in the median and were mostly too high, most of all in the magnets Fe and FeSn, at 1.7 and 2.6 times the measured."}, "notes": ["BoltzTraP2 interpolated the bands from 624 irreducible k-points. The sums over the Fermi surface are at 300 K, without spin–orbit coupling. The plasma frequency is Drude's, unscreened. All electrons are taken to have one mean free path λ, which isn't calculated. Correlations that make electrons heavier are left out."], "structure": {"cell": {"a": 7.468}, "sites": [["Ca", "6b", 0, 0.5, 0.5], ["Cu", "8c", 0.12, 0.12, 0.12], ["Zn", "8c", 0.3015, 0.3015, 0.3015]], "relaxed_in": "r²SCAN", "starting_structure": "a calculated one from the Alexandria database"}, "values": {"plasma_frequency_eV": 3.56, "rms_fermi_velocity_1e5_m_per_s": 5.15, "resistivity_times_mean_free_path_1e-16_ohm_m2": 22.5}, "ground_state": {"method": "r²SCAN", "program": "dft", "energy_above_hull_meV_per_atom": 26, "magnetic_order": "none"}, "notes_on_the_results": {"notes": ["On their own k-mesh, these sums have 0.35 states per eV and atom at the Fermi level."]}, "run_times": {"this_property": ["r²SCAN single point with band energies, 2 runs (11 atoms, 6×6×6 k-mesh): 15 s (bands at 20 k-points) and 22 s (bands at 47 k-points) on 4 vCPUs (AMD EPYC).", "r²SCAN single point with band energies, 7 runs (11 atoms, 6×6×6 k-mesh): from 15 s (bands at 104 k-points) to 37 s (bands at 320 k-points) on 16 vCPUs (AMD EPYC), summing to 2.9 min.", "BoltzTraP2, band interpolation and Boltzmann transport, 5 runs (11 atoms): from 3 s (5 bands, 20 irreducible k-points) to 11 s (7 bands, 624 irreducible k-points) on 4 vCPUs (Intel Xeon), summing to 32 s.", "Together these used 50 vCPU-minutes."]}}